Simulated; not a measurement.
{"formula": "Nb12O29", "space_group": "C2/m", "property": "surface energy and work function", "of": {"face": "(1 0 0)", "termination": "half a plane of O, with Nb at 0.63 Å, O at 1.22 Å, half a plane of O at 1.59 Å, Nb at 2.13 Å, O at 2.22 Å, O at 2.77 Å, half a plane of O at 3.21 Å and Nb at 3.63 Å beneath it as cut"}, "method": {"name": "r²SCAN on a slab", "program": "dft", "known_error": "In our r²SCAN tests on four faces of Fe and Ni, work functions were 0.25 to 1.0 eV too low, and Fe's mean surface energy matched measurement; other magnets' are untested."}, "notes": ["The slab was started in the crystal's magnetic order, and no other was tried at the face.", "The surface stress is rough: in our test on one face of a metal, it went from 0.8 to 1.9 N/m with the mesh and the thickness.", "The cut isn't flat, but goes round some atoms.", "The cut breaks 19.9 Nb–O (2.26 to 2.46 Å) bonds per nm², for the two new faces together.", "The slab is bare and stoichiometric. A learned potential (PET-OMat) chose its cut and starting positions, from which r²SCAN relaxed it. A reconstruction may have been missed, and no other thickness was tried.", "The remaining notes are on the crystal's structure and ground state.", "Without a U, r²SCAN can turn an insulating oxide or halide with moments into a metal.", "r²SCAN can give a metal moments that are too large, or that the real one lacks, and can choose the wrong order."], "caution": "The crystal's structure or ground state is in some doubt; see the notes after the results.", "values": {"surface_energy_J_per_m2": 1.07, "work_function_eV": 3.34, "tensile_surface_stress_averaged_over_directions_N_per_m": 3.5, "outer_atoms_move_out_from_slab_middle_A": {"O": -0.07}}, "structure": {"cell": {"a": 20.845, "b": 3.812, "c": 15.786, "beta": 113.1}, "sites": [["Nb", "4i", 0.0386, 0, 0.1305], ["Nb", "4i", 0.0669, 0, 0.6016], ["Nb", "4i", 0.1191, 0, 0.4032], ["Nb", "4i", 0.1447, 0, 0.871], ["Nb", "4i", 0.2228, 0, 0.1324], ["Nb", "4i", 0.3011, 0, 0.4002], ["O", "2a", 0, 0, 0], ["O", "4i", 0.031, 0, 0.4385], ["O", "4i", 0.0567, 0, 0.8672], ["O", "4i", 0.0771, 0, 0.2831], ["O", "4i", 0.0992, 0, 0.7235], ["O", "4i", 0.1377, 0, 0.1385], ["O", "4i", 0.1659, 0, 0.5729], ["O", "4i", 0.1895, 0, 0.0013], ["O", "4i", 0.2184, 0, 0.4163], ["O", "4i", 0.249, 0, 0.8586], ["O", "4i", 0.2704, 0, 0.2776], ["O", "4i", 0.3336, 0, 0.1396], ["O", "4i", 0.3664, 0, 0.5563], ["O", "4i", 0.4131, 0, 0.413], ["O", "4i", 0.4547, 0, 0.8508]], "relaxed_in": "r²SCAN", "starting_structure": "a calculated one from the Materials Project", "slab": {"atoms": 82, "thickness_A": 19.2, "surface_cell": {"a": 3.81, "b": 15.79, "gamma": 90.0}}}, "ground_state": {"method": "r²SCAN", "program": "dft", "energy_above_hull_meV_per_atom": 0, "magnetic_order": "ferromagnetic", "kind_of_order_is_decided_in_this_method": false}, "notes_on_the_results": {"notes": ["The remaining notes are on the crystal's structure and ground state.", "The magnetic order is undecided, since the lowest states are too close to rank with confidence.", "The ground state's Fermi level lies about 0.7 eV above a gap of about 2.2 eV, with 2 electrons between them for every 41 atoms."]}, "run_times": {"this_property": ["The learned potential PET-OMat, first guess at the structure, which DFT may not use (41 atoms): 14 s on 4 vCPUs (Intel Xeon).", "The learned potential PET-OMat, screening and relaxations of candidate slabs, 4 runs: from 2.0 min (at most 96 atoms, 1 face) to 17 min (at most 173 atoms, 7 faces) on 16 vCPUs (AMD EPYC), summing to 34 min.", "r²SCAN relaxation in a fixed cell, 3 runs (spin-polarised, cell with vacuum): from 2.0 min (41 atoms, 40 k-points, 5 steps) to 4.8 min (82 atoms, 30 k-points, 6 steps) on 16 vCPUs (AMD EPYC), summing to 11 min.", "r²SCAN single point, 6 runs (spin-polarised): from 1.7 min (41 atoms, 90 k-points, cell with vacuum) to 7.6 min (82 atoms, 60 k-points, cell with vacuum) on 16 vCPUs (AMD EPYC), summing to 30 min.", "Together these used 20 vCPU-hours.", "These runs were for 3 cuts of its faces together."]}}